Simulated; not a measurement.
{"series": "Knocking Si, kicked with any ligands of its own, off bare Si(111), with adatoms and rest atoms (2×2), along the normal, after a modification (added H)", "what_changes": "the coverage, and with it the site", "about": "These values are gathered from the members' own records, and the series may have further members that aren't given here. A pair of members is compared in the methods that have both. The methods disagree on it if two put it in opposite orders, each by more than any stated margin, and it's otherwise too close to tell if one is within that margin. Signs are counted likewise. A percentage is null where the mean size is within the margin. Agreement between methods doesn't show that they're right.", "quantities": [{"quantity": "the least kick that takes it off, in eV", "methods_and_checks": ["Molecular dynamics in r²SCAN in VASP, on few k-points, with each threshold found to within 3%. Where surfaces are compared, each has one site, chosen for its few bonds to the host, and beside a foreign atom if any is. It needn't be the easiest site. A group's atoms all get the same velocity, and the threshold for a recoil of just one of them could be quite different. A sample was searched again in other functionals. Three thresholds in r²SCAN were checked against electron-beam damage. A threshold's largest part is the energy to free an atom, which was checked by 24 elements' cohesive energies, without zero-point or spin–orbit terms. In r²SCAN those are a mean of 0.36 eV (6%) off, and the differences between elements 0.51 eV (25%), of which 94% have the right sign. The three thresholds meet the marks that were set beforehand, but those differences miss theirs, of 20%, so a comparison between elemental solids is rough."], "members": [{"member": "none: Si from atom 61, with 3 bonds to Si", "r²SCAN": 7.44}, {"member": "2 in the cell, or 1.3 per nm²: SiH from atom 73, with 3 bonds to Si", "r²SCAN": 8.88}, {"member": "4 in the cell, or 2.6 per nm²: SiH from atom 79, with 3 bonds to Si", "r²SCAN": 8.7}, {"member": "8 in the cell, or 5.2 per nm²: SiH from atom 85, with 3 bonds to Si", "r²SCAN": 7.49}, {"member": "12 in the cell, or 7.8 per nm²: SiH from atom 85, with 3 bonds to Si", "note": "After a weaker kick it comes back while moving fast sideways, and might then bounce off.", "r²SCAN": 9.18}, {"member": "24 in the cell, or 15.6 per nm²: SiH₃ from atom 101, with 1 bond to Si", "r²SCAN": 3.83}]}, {"quantity": "the frozen removal energy, in eV", "methods_and_checks": ["In VASP, on few k-points. The energy to take the kicked atoms far away with every atom frozen, theirs and the slab's, as single points on the r²SCAN structure. The slab and the free atoms are each neutral, and each the lowest that a few starting spins led to. The other methods start from r²SCAN's electronic states, and only rVV10 has long-range dispersion. Nothing relaxes, so it's more than a desorption energy. It can't be measured."], "members": [{"member": "none: Si from atom 61, with 3 bonds to Si", "r²SCAN": 6.54, "r²SCAN+rVV10": 6.69, "PBEsol": 6.74, "RPBE": 5.97, "HSE06": 6.58}, {"member": "2 in the cell, or 1.3 per nm²: SiH from atom 73, with 3 bonds to Si", "r²SCAN": 6.97, "r²SCAN+rVV10": 7.13, "PBEsol": 6.9, "RPBE": 6.14, "HSE06": 7.11}, {"member": "4 in the cell, or 2.6 per nm²: SiH from atom 79, with 3 bonds to Si", "r²SCAN": 7.0, "r²SCAN+rVV10": 7.16, "PBEsol": 6.93, "RPBE": 6.21, "HSE06": 7.09}, {"member": "8 in the cell, or 5.2 per nm²: SiH from atom 85, with 3 bonds to Si", "r²SCAN": 5.82, "r²SCAN+rVV10": 5.96, "PBEsol": 6.1, "RPBE": 5.33, "HSE06": 5.88}, {"member": "12 in the cell, or 7.8 per nm²: SiH from atom 85, with 3 bonds to Si", "r²SCAN": 5.92, "r²SCAN+rVV10": 6.06, "PBEsol": 6.08, "RPBE": 5.33, "HSE06": 5.95}, {"member": "24 in the cell, or 15.6 per nm²: SiH₃ from atom 101, with 1 bond to Si", "r²SCAN": 2.99, "r²SCAN+rVV10": 3.14, "PBEsol": 3.17, "RPBE": 2.68, "HSE06": 3.02}], "agreement": {"margin": 0.1, "all methods": {"on_each_member's_sign": {"agree": 6, "disagree": 0}, "on_each_pair's_order": {"agree": 13, "disagree": 0, "too_close_to_tell": 2}}, "r²SCAN+rVV10 against r²SCAN": {"on_each_member's_sign": {"agree": 6, "disagree": 0}, "on_each_pair's_order": {"agree": 13, "disagree": 0, "too_close_to_tell": 2}, "mean_difference": 0.15, "mean_absolute_difference_as_percent_of_the_mean_size": 2.6, "mean_absolute_difference_in_changes_between_members_as_percent_of_their_mean_size": 0.7}, "PBEsol against r²SCAN": {"on_each_member's_sign": {"agree": 6, "disagree": 0}, "on_each_pair's_order": {"agree": 13, "disagree": 0, "too_close_to_tell": 2}, "mean_difference": 0.113, "mean_absolute_difference_as_percent_of_the_mean_size": 2.7, "mean_absolute_difference_in_changes_between_members_as_percent_of_their_mean_size": 10.7}, "RPBE against r²SCAN": {"on_each_member's_sign": {"agree": 6, "disagree": 0}, "on_each_pair's_order": {"agree": 13, "disagree": 0, "too_close_to_tell": 2}, "mean_difference": -0.597, "mean_absolute_difference_as_percent_of_the_mean_size": 10.2, "mean_absolute_difference_in_changes_between_members_as_percent_of_their_mean_size": 14.6}, "HSE06 against r²SCAN": {"on_each_member's_sign": {"agree": 6, "disagree": 0}, "on_each_pair's_order": {"agree": 13, "disagree": 0, "too_close_to_tell": 2}, "mean_difference": 0.065, "mean_absolute_difference_as_percent_of_the_mean_size": 1.1, "mean_absolute_difference_in_changes_between_members_as_percent_of_their_mean_size": 3.1}}}]}